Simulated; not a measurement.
{"formula": "NbWPt14", "space_group": "P4/mmm", "property": "orbital make-up of the electronic states", "method": {"name": "r²SCAN, with Löwdin's projections of the states", "program": "our DFT code", "known_error": "In our tests on 61 crystals, our DFT code and VASP agreed within 0.05 eV on a centre and 1 point on a share nine times in ten, but another choice of orbitals often changes a share by 10 to 60% of itself, and typically moves a centre by 0.1 eV, or by 0.3 for an early metal's d and 0.7 for a metal's p."}, "notes": ["Our DFT code projects the states on free atoms' orbitals, made orthogonal by Löwdin's method, and our own script averages over energy, so counts and shares are approximate.", "A shell's centre is the mean energy of the middle 80% of its filled states, over all its element's atoms, and its marks are the means around their 10% and 90% points. Its count includes its share of the bonds, so a formally empty shell has one too.", "Energies are from the Fermi level, and states are counted down to −12 eV, or −17 for Nb 4d and W 5d. A shell may have gaps between its marks, so its centre is a mean and needn't be a level. Weight in a distant band can pull a mark far out, and the centre too.", "Densities of states are of both spins, and are converged to about 5%, except beside narrow peaks and in dips. Those at the Fermi level are averaged over about 0.1 eV, so beside a steep edge they take in its tail.", "The rest of the states lies in shells that aren't named, such as most elements' outer s, or in no orbital, as between the atoms. Most metals' empty p shells aren't projected on, so their neighbours' counts and shares take in part of that weight.", "These states are calculated without spin–orbit coupling, which would split Pt 5d and W 5d."], "structure": {"cell": {"a": 5.575, "c": 7.919}, "sites": [["Nb", "1a", 0, 0, 0], ["W", "1c", 0.5, 0.5, 0], ["Pt", "1b", 0, 0, 0.5], ["Pt", "1d", 0.5, 0.5, 0.5], ["Pt", "2e", 0, 0.5, 0.5], ["Pt", "2f", 0, 0.5, 0], ["Pt", "8r", 0.2514, 0.2514, 0.241]], "relaxed_in": "r²SCAN", "starting_structure": "a calculated one from the Alexandria database"}, "values": {"filled_shells": {"Nb 4d": {"electrons_per_atom": 4.0, "centre_eV": -3.99, "lower_mark_eV": -6.9, "upper_mark_eV": -1.0}, "W 5d": {"electrons_per_atom": 4.7, "centre_eV": -4.02, "lower_mark_eV": -6.9, "upper_mark_eV": -0.8}, "Pt 5d": {"electrons_per_atom": 8.9, "centre_eV": -3.6, "lower_mark_eV": -6.3, "upper_mark_eV": -0.8}}, "states_at_the_fermi_level_per_eV_per_atom": 0.78, "mean_states_per_eV_per_atom_in_ranges_from_the_fermi_level": {"−1.5 to 0 eV": 1.03, "−0.3 to 0 eV": 0.97, "0 to 0.3 eV": 0.64, "0 to 1.5 eV": 0.69}, "shares_at_the_fermi_level_percent": {"Pt 5d": 83, "W 5d": 6, "Nb 4d": 3, "the rest": 7}, "states_at_the_fermi_level_per_eV_per_atom_of_its_element": {"Nb 4d": 0.36, "W 5d": 0.79, "Pt 5d": 0.74}}, "ground_state": {"method": "r²SCAN", "program": "our DFT code", "energy_above_hull_meV_per_atom": 41, "magnetic_order": "none"}, "notes_on_the_results": {"notes": ["Within 1.5 eV of the Fermi level the density of states, per eV and atom and averaged over about 0.1 eV, is highest (1.16) at −0.65 eV. Within 1.5 eV of the Fermi level it is lowest (0.42) at +0.40 eV."]}, "run_times": {"this_property": ["Our DFT code, r²SCAN single point with density of states (16 atoms, 245 k-points, 1,296-point k-mesh for the density of states): 48 s on 16 vCPUs (Intel Xeon)."]}}